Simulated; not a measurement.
{"formula": "C12H8N2O6S", "space_group": "P2_1", "property": "electric field gradients and quadrupole couplings", "method": {"name": "r²SCAN+rVV10", "program": "dft", "known_error": "In our tests on 74 crystals, 83 quadrupole couplings of various elements lay typically 10% from the measured ones, and within 25% four times in five, though small ones can be far off."}, "notes": ["The gradients are for atoms at rest. Vzz is the tensor's principal value of largest size. A coupling is the size of eQVzz/h, for the isotope's tabulated quadrupole moment Q (Stone, IAEA, INDC(NDS)-0833, 2021). A site's number counts its element's sites in the structure's order.", "Our tests had no ²H, and no ¹⁴N in a molecule. Where water or a CH₃, NH₃ or NH₄ group turns, a measured coupling is an average, and can be far smaller.", "The remaining notes are on the crystal's structure and ground state.", "In a crystal of molecules, the gap in r²SCAN+rVV10 was typically 35 to 45% narrower than by G₀W₀ in our tests."], "caution": "The crystal's structure or ground state is in some doubt; see the notes after the results.", "values": {"sites": {"C1": {"Vzz_1e21_V_per_m2": -2.27, "asymmetry": 0.17}, "C2": {"Vzz_1e21_V_per_m2": 3.25, "asymmetry": 0.27}, "C3": {"Vzz_1e21_V_per_m2": 3.04, "asymmetry": 0.24}, "C4": {"Vzz_1e21_V_per_m2": 3.11, "asymmetry": 0.08}, "C5": {"Vzz_1e21_V_per_m2": 3.08, "asymmetry": 0.08}, "C6": {"Vzz_1e21_V_per_m2": 3.59, "asymmetry": 0.02}, "C7": {"Vzz_1e21_V_per_m2": 3.42, "asymmetry": 0.39}, "C8": {"Vzz_1e21_V_per_m2": -1.95, "asymmetry": 0.62}, "C9": {"Vzz_1e21_V_per_m2": 3.7, "asymmetry": 0.26}, "C10": {"Vzz_1e21_V_per_m2": -2.53, "asymmetry": 0.66}, "C11": {"Vzz_1e21_V_per_m2": -3.08, "asymmetry": 0.48}, "C12": {"Vzz_1e21_V_per_m2": 3.26, "asymmetry": 0.35}, "H1": {"Vzz_1e21_V_per_m2": 2.87, "asymmetry": 0.05, "isotope": "2H", "quadrupole_coupling_size_MHz": 0.198, "highest_NQR_line_MHz": 0.151}, "H2": {"Vzz_1e21_V_per_m2": 2.8, "asymmetry": 0.09, "isotope": "2H", "quadrupole_coupling_size_MHz": 0.194, "highest_NQR_line_MHz": 0.15}, "H3": {"Vzz_1e21_V_per_m2": 2.78, "asymmetry": 0.07, "isotope": "2H", "quadrupole_coupling_size_MHz": 0.192, "highest_NQR_line_MHz": 0.147}, "H4": {"Vzz_1e21_V_per_m2": 2.81, "asymmetry": 0.05, "isotope": "2H", "quadrupole_coupling_size_MHz": 0.195, "highest_NQR_line_MHz": 0.148}, "H5": {"Vzz_1e21_V_per_m2": 2.85, "asymmetry": 0.06, "isotope": "2H", "quadrupole_coupling_size_MHz": 0.197, "highest_NQR_line_MHz": 0.151}, "H6": {"Vzz_1e21_V_per_m2": 2.88, "asymmetry": 0.05, "isotope": "2H", "quadrupole_coupling_size_MHz": 0.199, "highest_NQR_line_MHz": 0.152}, "H7": {"Vzz_1e21_V_per_m2": 2.82, "asymmetry": 0.05, "isotope": "2H", "quadrupole_coupling_size_MHz": 0.195, "highest_NQR_line_MHz": 0.149}, "H8": {"Vzz_1e21_V_per_m2": 2.77, "asymmetry": 0.04, "isotope": "2H", "quadrupole_coupling_size_MHz": 0.191, "highest_NQR_line_MHz": 0.146}, "O1": {"Vzz_1e21_V_per_m2": 11.9, "asymmetry": 0.16, "isotope": "17O", "quadrupole_coupling_size_MHz": 7.36, "highest_NQR_line_MHz": 2.2}, "O2": {"Vzz_1e21_V_per_m2": 12.0, "asymmetry": 0.08, "isotope": "17O", "quadrupole_coupling_size_MHz": 7.46, "highest_NQR_line_MHz": 2.23}, "O3": {"Vzz_1e21_V_per_m2": -21.9, "asymmetry": 0.63, "isotope": "17O", "quadrupole_coupling_size_MHz": 13.5, "highest_NQR_line_MHz": 3.81}, "O4": {"Vzz_1e21_V_per_m2": -22.5, "asymmetry": 0.61, "isotope": "17O", "quadrupole_coupling_size_MHz": 13.9, "highest_NQR_line_MHz": 3.93}, "O5": {"Vzz_1e21_V_per_m2": -22.3, "asymmetry": 0.63, "isotope": "17O", "quadrupole_coupling_size_MHz": 13.8, "highest_NQR_line_MHz": 3.89}, "O6": {"Vzz_1e21_V_per_m2": -22.3, "asymmetry": 0.62, "isotope": "17O", "quadrupole_coupling_size_MHz": 13.8, "highest_NQR_line_MHz": 3.89}, "N1": {"Vzz_1e21_V_per_m2": -1.88, "asymmetry": 0.33, "Vzz_axis": "at 63° to its shortest bond (to O)", "isotope": "14N", "quadrupole_coupling_size_MHz": 0.93, "highest_NQR_line_MHz": 0.773}, "N2": {"Vzz_1e21_V_per_m2": -2.26, "asymmetry": 0.06, "Vzz_axis": "at 62° to its shortest bond (to O)", "isotope": "14N", "quadrupole_coupling_size_MHz": 1.12, "highest_NQR_line_MHz": 0.854}, "S": {"Vzz_1e21_V_per_m2": 2.3, "asymmetry": 0.56, "isotope": "33S", "quadrupole_coupling_size_MHz": 3.86, "highest_NQR_line_MHz": 2.03}}}, "structure": {"cell": {"a": 10.514, "b": 5.308, "c": 11.116, "beta": 106.13}, "sites": [["C", "2a", 0.0203, 0, 0.271], ["C", "2a", 0.0183, 0.3671, 0.6372], ["C", "2a", 0.0457, 0.7162, 0.7844], ["C", "2a", 0.1272, 0.4509, 0.6011], ["C", "2a", 0.1531, 0.8002, 0.7455], ["C", "2a", 0.1939, 0.6675, 0.6547], ["C", "2a", 0.2185, 0.2198, 0.0731], ["C", "2a", 0.2495, 0.1113, 0.1916], ["C", "2a", 0.2949, 0.4136, 0.0468], ["C", "2a", 0.3637, 0.1903, 0.2814], ["C", "2a", 0.4063, 0.4877, 0.1392], ["C", "2a", 0.4453, 0.3749, 0.2559], ["H", "2a", 0.0353, 0.6998, 0.4032], ["H", "2a", 0.015, 0.8154, 0.8568], ["H", "2a", 0.1322, 0.155, 0.002], ["H", "2a", 0.16, 0.3475, 0.531], ["H", "2a", 0.2061, 0.9683, 0.7868], ["H", "2a", 0.2774, 0.7327, 0.6242], ["H", "2a", 0.2691, 0.5051, 0.9563], ["H", "2a", 0.4683, 0.9387, 0.6726], ["O", "2a", 0.0786, 0.7742, 0.0867], ["O", "2a", 0.2181, 0.6816, 0.3014], ["O", "2a", 0.3166, 0.0743, 0.4641], ["O", "2a", 0.4062, 0.2368, 0.8146], ["O", "2a", 0.43, 0.8377, 0.0259], ["O", "2a", 0.5193, 1.0408, 0.4541], ["N", "2a", 0.4022, 0.0916, 0.4096], ["N", "2a", 0.4831, 0.7023, 0.1148], ["S", "2a", 0.143, 0.8607, 0.2123]], "relaxed_in": "r²SCAN+rVV10", "starting_structure": "a measured one from the Crystallography Open Database"}, "ground_state": {"method": "r²SCAN+rVV10", "program": "dft", "energy_above_hull_meV_per_atom": 492, "magnetic_order": "none"}, "notes_on_the_results": {"notes": ["By Löwdin's projections, N1's p orbital along the axis of Vzz holds 1.12 electrons, and the two across it 1.06 each on average; N2's p orbital along the axis of Vzz holds 1.13 electrons, and the two across it 1.06 each on average. These counts move charge from anions to cations, so they compare only between sites with like neighbours, and to about 0.03 electron. In our tests an imbalance of under 0.2 electron followed the gradient poorly.", "The remaining notes are on the crystal's structure and ground state.", "The crystal's relaxation moved far from the starting structure.", "Its volume ends 7% smaller than in the measured structure from which it began. The calculation leaves out thermal and zero-point expansion."]}, "run_times": {"this_property": ["r²SCAN+rVV10 single point with electric field gradients (58 atoms, 72 k-points): 52 s on 16 vCPUs (Intel Xeon).", "r²SCAN+rVV10 single point (58 atoms, 72 k-points): 69 s on 16 vCPUs (Intel Xeon).", "Together these used 32 vCPU-minutes."]}}